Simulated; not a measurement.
{"film": "TiN", "face": "TiN(100)", "precursor": "Ti(CH3)2Cp2", "co_reactants": ["N2H4"], "abbreviations": {"CpH": "cyclopentadiene, C5H6", "Cp": "cyclopentadienyl, C5H5"}, "about": "A calculated cycle of thermal atomic layer deposition (ALD), in growth on one face of the film itself, so it says nothing of nucleation on another material. Its values are calculated, and use a measurement only where they say so. The precursor and the process may never have been tried, and volatility wasn't calculated. * marks an adsorbed species, (g) a gas and (s) a solid. Formulas show which atoms are joined, and no multiple bonds.", "caveat": "In rev-vdW-DF2's tests of this slab with Cl, CO and an adatom, a finer k-mesh than the energies' moved an energy of adsorption by up to 0.03 eV (1.4%), a wider cell (where the site was the same) by 0.010 eV (0.5%), and more held layers by 0.12 eV (6.2%), where the percentages are of those energies' mean size. Its low work function can bring the program's warning of density in the vacuum, but 7.5 Å more vacuum moved the energies of NH₃, NH₂ and Br by under 0.001 eV (0.1% of their binding). Vibrations are taken on a rigid slab, so by the reduced mass the stretch of a bond to one of its N, other than H's, can be a quarter or more too low.", "series": ["Thermal ALD on TiN(100) with N2H4, in which the metal's precursor changes", "Thermal ALD on TiN(100) from Ti(CH3)2Cp2, in which the co-reactant changes", "Thermal ALD from Ti(CH3)2Cp2 and N2H4, in which the film or its face changes"], "conditions": "Ti(CH3)2Cp2 at 10 Pa for 2 s, then N2H4 at 100 Pa for 10 s, each followed by 5 s in vacuum.", "method": {"slab": "The slab was cut from the crystal at rev-vdW-DF2's lattice (a = 4.230 Å), and is 6.4 Å thick, with its lowest 50% of atoms held and N and Ti outermost. In rev-vdW-DF2 it had the lowest surface energy of 6 endings with the film's own formula, of 6 low-index faces that aren't polar, each in its smallest cell.", "dft": "Plane-wave PAW DFT in our DFT code. Each adsorbed fragment and each step was calculated alone on a slab about 11 to 14 Å wide. Learned potentials proposed poses and paths, and rev-vdW-DF2 gave the structures and the adsorbates' harmonic vibrations. r²SCAN+rVV10, optB88-vdW and RPBE are single points on those. optB88-vdW is close kin to rev-vdW-DF2, so their agreement shows little. RPBE has no dispersion, and can leave a molecule unbound on those structures, which acts as a false barrier to its landing, so its kinetics means little for bulky precursors.", "network": "The steps were listed by rule: the loss of each ligand, the scissions of small fragments, chosen transfers of H and of ligands, and the ways to volatile products. A step outside that list may be faster. A metal complex or silane that any of our cycles doses is taken only in the pose in which it lands, even where a step makes it on the face. Some have a form that is lower by 0.2 to about 2 eV, so such a step can be far too slow. A larger ligand breaks down only by the one or two routes that a rough search with the learned potential PET-MAD found easiest, and takes H in one order. That choice matters: for one Ru precursor, adding other cycles' carbon fragments cut the growth 7 to 600 times, and the precursor's own deposition thousands of times. On a nitride the metal can also take one NH3, or a fragment of it, which may have fewer H as ligands leave. It keeps that while its other ligands leave in one assumed order. The metal and its N then join a nitride as at a kink, bare or with one adsorbed O, or in the further run with one halogen, and nitrides can grow in every run. No N bridges two adsorbed metal atoms, and the slab's own N can be bonded to, but leaves only by way of the solid. An amine or a hydrazine gives the metal N only by breaking on the face. For crowding, species with only N, H and the metal count as a co-reactant's, whichever reactant brought their N.", "rates": "Harmonic transition-state theory, on the adsorbates' own modes less a saddle's lowest, with those under 50 cm⁻¹ raised to that, and ideal gases with their full entropy. There's no tunnelling, and equivalent paths count once. Diffusion and a molecule's landing in its adsorbed state are assumed to have no barrier. An atom joins or leaves a solid, with no barrier, as a bare adatom. On a flat face a lone one usually lies well above the solid, so the last ligand may leave more easily at a real step or island. A metal atom can also do so with one of the face's O, as at a kink, and in a further run with one halogen. Either can give etching, which may or may not be real. Where DFT's layers of a compound film's own elements, or of Al or Zn, gather into islands, atoms also pass straight between those and the solids, which can speed etching as well as growth, though a step's values are a lone adatom's. Other atoms first have to leave theirs.", "simulation": "Our own mean-field rate equations, with 15 sites a nm² and nothing fitted to measurements, ran from the clean face for up to 100 cycles. Residues can go on building up for thousands, so even a growth that isn't marked as still changing may later fall, or stop. By-products never return, one with a metal, Si or B but no C or H leaves no faster than its vapour pressure in that functional allows (where it isn't also a reactant, and the calculated solids and 100 Pa of O2 can make it up; RPBE's is often many powers of ten above the others', and can give false etching), and the face keeps its structure. In a cycle, residues stay on top and block the face, and a solid that their chemical potentials favour is only noted. The precursor was also run by itself, on the steps that all its cycles on this face share, and once more with its metal's carbides, nitrides, oxides and phosphides free to grow and one atomic layer of the film within reach. Any carbon of its own can also become graphite, with no barrier, in a third such run, and in no other. In those three its own O, and its N except on a nitride, are crowded as its other fragments are. No other solid has a surface of its own, so the model can miss the growth of an oxide that ends a real window. The cycles ended sooner only where they repeated exactly, or were very slow to integrate. Any others are marked as still changing if their deposit varied by over 5% plus 0.005 atoms a nm² in the last 30, unless they swing. A swing's mean can depend on the time steps. The metal and each calculated compound of the film's two elements can grow, with no barrier to nucleation or to mixing, though a bare metal atom reaches a compound only through its pure solid, and one atomic layer of the earlier film can react in each cycle, or in the whole of a reactant's run by itself. Many windows rest on that depth. Bare foreign adatoms that are under 1e-20 a site name no solid, unless the face also holds islands of them, or bare carbon chains.", "crowding": "A fragment's binding weakens as in DFT's layers of it, or of one with the same two or more atoms other than H, and steeply beyond the densest, which a small cell can make too sharp for a large ligand. Any other, and NH3, is raised by the layer's spreading pressure times its van der Waals footprint, and if it's volatile by at most its binding. Any attraction in DFT's layers is left out, unless single atoms gather into islands. A gas with a calculated vapour pressure counts as volatile above 1e-4 Pa, a sharp switch that can itself start or stop the growth. Only this cycle's own layers lend their curves, so another cycle on this face may crowd the same fragment differently. A molecule that may lie on top of the layer takes almost no room, so one that evaporates slowly can pile up past a layer. A metal complex's saddle is raised as its reactants are, and any other by the mean of its two sides. There are no hydrogen bonds between unlike species, so NH3 and H2O are hindered too much. In 5678 of our rev-vdW-DF2 calculations of a fragment or a saddle in a layer of another, made after this rule was chosen, the mean rise was 0.52 eV, and 0.80 eV by this rule, whose mean error was 0.50 eV (77% of the rises' mean size). 40% of those layers were of O, CO, Cl or F, and 75% on pure metals. A full layer can jam, since a step's products need their whole size in it, which can give a false lack of growth. Growth can be very sensitive to those sizes: making one residue 7% smaller cut one cycle's a hundredfold, and giving fragments that differ only in H their own sizes, in place of one, moved some onsets by over 200 K, in several functionals alike. The model also assumes that H crowds only H, that bare metal atoms crowd only each other, that a co-reactant's own O, N, halogen, Si, B, Al or Zn species crowd only each other (but for O beside a halide or oxide precursor), and that all the rest crowd each other. In DFT's layers those groups do crowd each other. The assumption stands in for a real layer's defects and for reactions on top of it, so the groups' amounts can add up to more than a real face holds. One further run has a single group. Where a layer was calculated in two cells, and its lone fragment binds more strongly in the wider one than in the narrower, that gain is left out, as is any smaller repulsion."}, "checks_against_measurements": ["This model missed our pass mark against published processes (70% of each outcome right, and temperatures within 50 K, better than guessing their median and 75% in order). So did an earlier version, whose cases guided its changes. It ran at its own doses, on flat faces, and is fitted to no case, but wasn't built blind to any. Growth counted, self-limited or not, at any temperature that the paper tried, unless one foreign solid stayed favoured. The figures are rev-vdW-DF2's. Its new cases are too few for a pass. Of 6 processes that grew the metal, it grew it in 3, but all of those are just old cases with one more dose. In 6 that grew an oxide or a nitride, it grew no metal, but nothing else either. For 7 precursors, its temperatures of decomposition were a mean 219 K from the published ones (42% of the absolute temperature; +162 K with its sign), or 120 K (23%; +40 K) if their carbon can become graphite, against 85 K for guessing their median. Many of the published ones are only upper bounds, and one is disputed. On the old cases, which are no test of the changes, it grew the metal in 19 of the 24 that did (RPBE in 4, and rev-vdW-DF2 in 2 if every adsorbate crowds every other), and wrongly in 3 of the 11 that didn't. It was off by 78 K (16%; +58 K) in 18 lowest reported temperatures of growth, against 47 K for guessing, and by 267 K (50%; +255 K) in 8 of decomposition, or 126 K (24%; +37 K) with graphite, against 86 K. Temperatures outside 50 to 650 °C count as those ends, and without graphite 9 of the 15 precursors didn't decompose below 650 °C. Most of the processes that grew the metal burn the ligands of Ru, Rh or Ir, and none confirms the model's growth from a chloride, or of a silicide or an aluminide.", "The model also missed our pass mark on published processes for Co, Cu, Ni, Pt, W and four nitrides, with no silicide or aluminide among them. They were listed beforehand, but the model was then changed after runs on closely related cycles, and a few weren't calculated. In rev-vdW-DF2 it grew the metal in 13 of 15 that did (7 if every adsorbate crowds every other, and 4 in RPBE), though two of those were only a Cu precursor's own decomposition. The count stayed at 13 until more of nitrogen's steps were added, which made it 14, but that came after these results had been seen, so the gain is no test. It grew the metal in just 2 of 12 more that had been set aside as poorer tests. It grew a conducting nitride in 2 of 10 that did, and only from 450 °C. Of 28 that gave an oxide, another nitride or nothing, it wrongly grew the conductor in 11 (4 with that crowding), and nothing in 14. With O₂ or O₃ as the only co-reactant, all 12 processes of Co, Cu, Ni and W really gave oxides, but it gave the metal in 7. It was off by a mean 122 K (23% of the absolute temperature; +89 K with its sign) in 11 lowest reported temperatures of growth, most of all on the nitrides, against 79 K for guessing their median. In 11 temperatures of decomposition, many only bounds and none on Cu or Ni, it was off by 264 K (51%; +264 K), or 135 K (26%; +84 K) with graphite, against 66 K. Those figures count as 650 °C the 2 that didn't grow below that, and the 7 that didn't decompose (1 with graphite).", "Against the tabulated enthalpies of 26 whole reactions of 12 precursors (halides, carbonyls and RuO₄), for each molecule of precursor, the mean absolute error was 1.57 eV (47% of the mean size) in rev-vdW-DF2, 1.59 (47%) in r²SCAN+rVV10, 1.94 (57%) in optB88-vdW and 1.76 (52%) in RPBE. Every one was too far uphill in every method, so the methods' spread doesn't show this error. VASP repeated three of them in all but RPBE, and was a further 0.05 to 0.36 eV uphill (2% to 13% of the error). In rev-vdW-DF2, 93 differences between them of over 0.3 eV (5.1 on average) were 15% off, and 95% had the right sign. So rev-vdW-DF2 missed our pass mark (0.5 eV and 15%). For 3 that burn two precursors' ligands, the mean absolute error was 5.53 eV (8.9% of the mean size) in rev-vdW-DF2, 4.46 (7.1%) in r²SCAN+rVV10, 5.67 (9.1%) in optB88-vdW and 4.88 (7.8%) in RPBE. So rev-vdW-DF2 missed our pass mark (the same).", "Against 15 barriers of small molecules on Ru, Rh, Ir and NiAl, derived from measurements (three are those of functionals that match molecular beams, one of them RPBE), the mean absolute error was 0.41 eV (46% of the mean size) in rev-vdW-DF2, 0.50 (55%) in r²SCAN+rVV10, 0.35 (39%) in optB88-vdW and 0.16 (18%) in RPBE. On average rev-vdW-DF2 put the 7 from the gas 0.56 eV (77%) too low, the 5 splittings on the surface 0.29 eV (31%) too low and the 3 recombinations 0.28 eV (22%) too high. In rev-vdW-DF2, 29 differences between them of over 0.2 eV (0.87 on average) were 58% off, and 86% had the right sign. So rev-vdW-DF2 missed our pass mark (0.2 eV and 25%, with differences under 50% off and 85% right in sign). RPBE met it. Trends between faces are barely tested. No measured case had a halogen, a precursor or a large ligand, or was on Mo or a silicide.", "Against 9 binding energies of H, O and small molecules on Ru, Rh and Ir, derived from measurements, the mean absolute error was 0.33 eV (29% of the mean size) in rev-vdW-DF2, 0.49 (43%) in r²SCAN+rVV10, 0.33 (29%) in optB88-vdW and 0.29 (25%) in RPBE. In rev-vdW-DF2, all of them were too strong. RPBE's error is mostly that of NH₃ and two alkanes, which it binds too weakly or not at all. In rev-vdW-DF2, 7 differences between them of over 0.2 eV (0.61 on average) were 25% off, and 100% had the right sign. So rev-vdW-DF2 missed our pass mark (0.2 eV and 25%, with differences under 50% off and 85% right in sign). Trends between faces are barely tested. No measured case had a halogen, a precursor or a large ligand, or was on Mo or a compound."], "this_network": {"fragments": 86, "steps": {"with a saddle": 135, "with an estimated top": 11}, "layers": 14}, "how_steps_are_given": "Each functional's list is the reaction energy and the barrier (electronic, in eV), and log10 of the rate constant per second at 200, 300 and 400 °C. All are for the bare face, and count from reactants that lie apart, so crowding changes them. A rate is the constant times each reactant's coverage, and a landing's is for one site at its dose's pressure. The bonds and the prefactor are rev-vdW-DF2's, and the prefactor goes with the electronic barrier at 300 °C. The lists of fastest steps rank only scissions, chosen transfers and desorption, and not additions or most other reverse steps, which may be faster.", "cycle": {"simulation": "rev-vdW-DF2's at 375 °C", "outcome": "self-limited growth", "its last cycle's balance for each Ti atom, to two figures, without traces but with side reactions, which an endless supply of gas can make huge": "Ti(CH3)2Cp2(g) + 2.4e+06 N2H4(g) → TiN(s) + 2 CpH(g) + 3800 NHNH(g) + 0.08 H2(g) + 800000 N2(g) + 1.5 CH3(g) + 0.47 CH4(g) + 3.2e+06 NH3(g)", "route": "One closed route along that cycle's net flows, for one unit of TiN. Others run beside it, so its net reaction needn't be the balance.", "net": {"reaction": "Ti(CH3)2Cp2(g) + 3/4 N2H4(g) → TiN(s) + 2 CpH(g) + 1/12 N2(g) + 2 CH3(g) + 1/3 NH3(g)", "electronic energy, and free energy at 200, 300 and 400 °C with each gas at 1 bar, in eV": {"rev-vdW-DF2": [1.21, -1.16, -1.57, -1.98], "r²SCAN+rVV10": [1.03, -1.33, -1.75, -2.16], "optB88-vdW": [1.12, -1.25, -1.66, -2.07], "RPBE": [0.81, -1.55, -1.97, -2.38]}, "agreement": "The functionals agree on the sign at 300 °C, where they differ by up to 0.40 eV, or 23% of its mean size."}, "doses": [{"dose": "Ti(CH3)2Cp2", "sum": "Ti(CH3)2Cp2(g) + (Cp)* → Ti(cyclo[CCHCHCHCH])(Cp)* + CpH(g) + 2 CH3(g)", "steps": [{"step": "Ti(CH3)2Cp2(g) → Ti(CH3)2Cp2*", "rev-vdW-DF2": [-0.87, 0.0, 3.7, 3.7, 3.7], "r²SCAN+rVV10": [-1.08, 0.0, 3.7, 3.7, 3.7], "optB88-vdW": [-1.05, 0.0, 3.7, 3.7, 3.7], "RPBE": [0.29, 0.29, -4.2, -3.5, -2.9]}, {"step": "Ti(CH3)2Cp2* → Ti(CH3)Cp2* + CH3*", "rev-vdW-DF2": [-0.43, 0.47, 8.4, 9.2, 9.7], "r²SCAN+rVV10": [-0.63, 0.21, 11.1, 11.4, 11.6], "optB88-vdW": [-0.47, 0.4, 9.1, 9.7, 10.2], "RPBE": [0.65, 0.65, 7.2, 8.3, 9.1], "bonds_at_the_saddle": "Ti–C 3.49 Å", "log10_prefactor": 13.3}, {"step": "Ti(CH3)Cp2* → Ti(CH3)(Cp)* + (Cp)*", "rev-vdW-DF2": [-0.07, 0.17, 11.2, 11.6, 11.8], "r²SCAN+rVV10": [-0.16, 0.06, 12.5, 12.6, 12.7], "optB88-vdW": [-0.1, 0.13, 11.7, 11.9, 12.1], "RPBE": [-0.34, 0.02, 12.9, 12.9, 13.0], "bonds_at_the_saddle": "Ti–C 3.02 Å", "log10_prefactor": 13.1}, {"step": "Ti(CH3)(Cp)* → Ti(Cp)* + CH3*", "rev-vdW-DF2": [1.2, 1.25, -0.2, 2.2, 3.8], "r²SCAN+rVV10": [1.05, 1.25, -0.2, 2.2, 3.8], "optB88-vdW": [1.13, 1.19, 0.4, 2.7, 4.3], "RPBE": [0.63, 1.02, 2.3, 4.2, 5.6], "bonds_at_the_saddle": "Ti–C 3.27 Å", "log10_prefactor": 13.2}, {"step": "Ti(Cp)* + (Cp)* → TiCp2*", "note": "Its top is the highest of several saddles.", "rev-vdW-DF2": [-0.36, 0.21, 10.1, 10.4, 10.7], "r²SCAN+rVV10": [-0.19, 0.32, 8.9, 9.5, 9.9], "optB88-vdW": [-0.28, 0.2, 10.2, 10.5, 10.8], "RPBE": [0.03, 0.58, 6.2, 7.2, 8.0], "bonds_at_the_saddle": "Ti–C 3.01 Å", "log10_prefactor": 12.3}, {"step": "TiCp2* → Ti(cyclo[CCHCHCHCH])(Cp)* + H*", "rev-vdW-DF2": [0.33, 0.71, 6.3, 7.5, 8.3], "r²SCAN+rVV10": [0.03, 0.64, 7.1, 8.1, 8.8], "optB88-vdW": [0.23, 0.77, 5.7, 6.9, 7.8], "RPBE": [0.14, 0.68, 6.7, 7.8, 8.5], "bonds_at_the_saddle": "C–H 1.51 Å", "log10_prefactor": 13.7}, {"step": "(Cp)* + H* → CpH*", "rev-vdW-DF2": [0.28, 0.88, 3.3, 5.0, 6.1], "r²SCAN+rVV10": [0.53, 1.11, 0.8, 2.9, 4.4], "optB88-vdW": [0.34, 1.01, 1.9, 3.8, 5.1], "RPBE": [0.14, 0.83, 3.8, 5.4, 6.5], "bonds_at_the_saddle": "C–H 1.39 Å", "log10_prefactor": 12.7}, {"step": "CpH* → CpH(g)", "rev-vdW-DF2": [0.69, 0.69, 9.7, 10.8, 11.5], "r²SCAN+rVV10": [0.83, 0.83, 8.1, 9.5, 10.4], "optB88-vdW": [0.8, 0.8, 8.5, 9.8, 10.7], "RPBE": [-0.31, 0.0, 13.0, 13.1, 13.1], "log10_prefactor": 16.8}, {"step": "CH3* → CH3(g)", "times": "2", "rev-vdW-DF2": [1.82, 1.82, -2.9, 0.2, 2.4], "r²SCAN+rVV10": [1.85, 1.85, -3.3, -0.1, 2.2], "optB88-vdW": [1.88, 1.88, -3.5, -0.2, 2.0], "RPBE": [1.46, 1.46, 0.9, 3.4, 5.2], "log10_prefactor": 16.3}]}, {"dose": "N2H4", "sum": "Ti(cyclo[CCHCHCHCH])(Cp)* + 3/4 N2H4(g) → TiN(s) + CpH(g) + (Cp)* + 1/12 N2(g) + 1/3 NH3(g)", "steps": [{"step": "N2H4(g) → N2H4*", "times": "3/4", "rev-vdW-DF2": [-1.09, 0.0, 5.2, 5.1, 5.1], "r²SCAN+rVV10": [-1.19, 0.0, 5.2, 5.1, 5.1], "optB88-vdW": [-1.13, 0.0, 5.2, 5.1, 5.1], "RPBE": [-0.27, 0.0, 3.2, 2.9, 2.8]}, {"step": "N2H4* → NH2NH* + H*", "times": "3/4", "rev-vdW-DF2": [0.39, 0.71, 6.4, 7.4, 8.2], "r²SCAN+rVV10": [0.16, 0.67, 6.7, 7.7, 8.4], "optB88-vdW": [0.26, 0.73, 6.1, 7.2, 8.0], "RPBE": [0.3, 0.76, 5.8, 7.0, 7.8], "bonds_at_the_saddle": "N–H 1.45 Å", "log10_prefactor": 13.6}, {"step": "NH2NH* → NHNH* + H*", "times": "1/12", "rev-vdW-DF2": [0.51, 1.06, 2.6, 4.4, 5.6], "r²SCAN+rVV10": [0.44, 1.13, 2.0, 3.8, 5.1], "optB88-vdW": [0.43, 1.13, 1.9, 3.8, 5.1], "RPBE": [0.51, 1.18, 1.5, 3.4, 4.7], "bonds_at_the_saddle": "N–H 1.39 Å", "log10_prefactor": 13.7}, {"step": "NH2NH* → NH2* + NH*", "times": "2/3", "rev-vdW-DF2": [-0.65, 0.89, 4.9, 6.4, 7.5], "r²SCAN+rVV10": [-0.89, 0.86, 5.2, 6.7, 7.8], "optB88-vdW": [-0.81, 0.81, 5.8, 7.2, 8.2], "RPBE": [-0.97, 0.84, 5.4, 6.9, 7.9], "bonds_at_the_saddle": "N–N 1.97 Å", "log10_prefactor": 14.3}, {"step": "NHNH* → NHN* + H*", "times": "1/12", "rev-vdW-DF2": [0.93, 1.52, -1.9, 0.7, 2.5], "r²SCAN+rVV10": [0.83, 1.52, -2.0, 0.6, 2.5], "optB88-vdW": [0.84, 1.57, -2.5, 0.2, 2.1], "RPBE": [0.88, 1.58, -2.6, 0.1, 2.0], "bonds_at_the_saddle": "N–H 1.36 Å", "log10_prefactor": 14.0}, {"step": "NHN* → N2* + H*", "times": "1/12", "rev-vdW-DF2": [-0.43, 0.59, 8.0, 9.0, 9.7], "r²SCAN+rVV10": [-0.47, 0.68, 7.0, 8.1, 9.0], "optB88-vdW": [-0.49, 0.61, 7.8, 8.8, 9.5], "RPBE": [-0.68, 0.45, 9.4, 10.2, 10.7], "bonds_at_the_saddle": "N–H 1.10 Å", "log10_prefactor": 14.1}, {"step": "N2* → N2(g)", "times": "1/12", "rev-vdW-DF2": [0.47, 0.47, 10.4, 11.2, 11.6], "r²SCAN+rVV10": [0.54, 0.54, 9.7, 10.6, 11.1], "optB88-vdW": [0.52, 0.52, 9.9, 10.7, 11.3], "RPBE": [0.09, 0.09, 13.0, 13.1, 13.1], "log10_prefactor": 15.3}, {"step": "2 NH2* → NH3* + NH*", "times": "1/3", "rev-vdW-DF2": [0.42, 0.42, 8.0, 8.9, 9.6], "r²SCAN+rVV10": [0.51, 0.51, 7.0, 8.1, 8.9], "optB88-vdW": [0.43, 0.43, 7.8, 8.8, 9.5], "RPBE": [0.42, 0.46, 7.8, 8.5, 9.0], "bonds_at_the_saddle": "N–H 1.29 Å, N–H 1.34 Å", "log10_prefactor": 12.6}, {"step": "NH3* → NH3(g)", "times": "1/3", "rev-vdW-DF2": [0.86, 0.86, 7.0, 8.4, 9.3], "r²SCAN+rVV10": [0.93, 0.93, 6.2, 7.7, 8.8], "optB88-vdW": [0.89, 0.89, 6.7, 8.1, 9.1], "RPBE": [0.37, 0.37, 12.2, 12.7, 13.0], "log10_prefactor": 15.9}, {"step": "Ti(cyclo[CCHCHCHCH])(Cp)* + H* → TiCp2*", "rev-vdW-DF2": [-0.33, 0.38, 8.6, 9.3, 9.8], "r²SCAN+rVV10": [-0.03, 0.61, 6.2, 7.3, 8.2], "optB88-vdW": [-0.23, 0.54, 6.9, 7.9, 8.7], "RPBE": [-0.14, 0.54, 6.9, 7.9, 8.7], "bonds_at_the_saddle": "C–H 1.51 Å", "log10_prefactor": 12.7}, {"step": "TiCp2* + NH* → TiCp2(NH)*", "rev-vdW-DF2": [-2.14, 0.34, 10.0, 10.5, 10.9], "r²SCAN+rVV10": [-2.11, 0.38, 9.6, 10.2, 10.7], "optB88-vdW": [-2.11, 0.3, 10.5, 10.9, 11.3], "RPBE": [-1.71, 0.61, 7.2, 8.2, 9.0], "bonds_at_the_saddle": "Ti–N 4.16 Å", "log10_prefactor": 13.6}, {"step": "TiCp2(NH)* → TiCp(NH)* + (Cp)*", "rev-vdW-DF2": [0.21, 0.31, 10.2, 10.8, 11.2], "r²SCAN+rVV10": [0.08, 0.26, 10.7, 11.2, 11.5], "optB88-vdW": [0.18, 0.27, 10.6, 11.1, 11.5], "RPBE": [-0.14, 0.14, 12.0, 12.3, 12.5], "bonds_at_the_saddle": "Ti–C 3.15 Å", "log10_prefactor": 13.5}, {"step": "TiCp(NH)* → TiCpN* + H*", "rev-vdW-DF2": [1.05, 1.05, 2.5, 4.2, 5.5], "r²SCAN+rVV10": [0.9, 1.14, 1.5, 3.4, 4.8], "optB88-vdW": [0.93, 1.07, 2.3, 4.1, 5.4], "RPBE": [0.98, 1.19, 1.0, 3.0, 4.4], "bonds_at_the_saddle": "N–H 1.43 Å", "log10_prefactor": 13.5}, {"step": "TiCpN* → TiN* + (Cp)*", "rev-vdW-DF2": [1.47, 1.58, -3.3, -0.4, 1.6], "r²SCAN+rVV10": [1.69, 1.73, -5.0, -1.8, 0.4], "optB88-vdW": [1.43, 1.55, -3.0, -0.2, 1.8], "RPBE": [1.84, 2.0, -7.8, -4.2, -1.6], "bonds_at_the_saddle": "Ti–C 3.13 Å", "log10_prefactor": 13.4}, {"step": "(Cp)* + H* → CpH*", "values": "as above"}, {"step": "CpH* → CpH(g)", "values": "as above"}, {"step": "TiN* → TiN(s), as at a kink, with no saddle by assumption", "reaction_energy_eV": {"rev-vdW-DF2": -4.02, "r²SCAN+rVV10": -4.18, "optB88-vdW": -3.94, "RPBE": -3.71}}]}]}, "competing_reactions": {"fastest_steps_of_each_reactant_and_ligand": {"Ti(CH3)2Cp2*": [{"step": "Ti(CH3)2Cp2* → Ti(CH3)2Cp2(g)", "rev-vdW-DF2": [0.87, 0.87, 8.6, 10.0, 11.0], "r²SCAN+rVV10": [1.08, 1.08, 6.4, 8.2, 9.5], "optB88-vdW": [1.05, 1.05, 6.7, 8.4, 9.7], "RPBE": [-0.29, 0.0, 13.0, 13.1, 13.1], "log10_prefactor": 17.7}, {"step": "Ti(CH3)2Cp2* → Ti(CH3)Cp2* + CH3*", "values": "as above"}, {"step": "Ti(CH3)2Cp2* + H* → Ti(CH3)Cp2* + CH4*", "rev-vdW-DF2": [-1.48, 0.88, 3.2, 4.9, 6.0], "r²SCAN+rVV10": [-1.44, 0.87, 3.2, 4.9, 6.0], "optB88-vdW": [-1.42, 1.0, 1.9, 3.8, 5.1], "RPBE": [-0.46, 0.91, 2.8, 4.5, 5.7], "bonds_at_the_saddle": "Ti–C 2.75 Å, C–H 1.54 Å", "log10_prefactor": 12.5}], "N2H4*": [{"step": "N2H4* → 2 NH2*", "rev-vdW-DF2": [-1.46, 0.41, 9.9, 10.5, 10.9], "r²SCAN+rVV10": [-1.8, 0.47, 9.2, 10.0, 10.5], "optB88-vdW": [-1.63, 0.35, 10.5, 11.0, 11.4], "RPBE": [-1.76, 0.4, 10.0, 10.6, 11.0], "bonds_at_the_saddle": "N–N 1.79 Å", "log10_prefactor": 14.1}, {"step": "N2H4* → N2H4(g)", "rev-vdW-DF2": [1.09, 1.09, 6.3, 8.1, 9.3], "r²SCAN+rVV10": [1.19, 1.19, 5.2, 7.2, 8.6], "optB88-vdW": [1.13, 1.13, 5.8, 7.7, 9.0], "RPBE": [0.27, 0.27, 13.0, 13.1, 13.1], "log10_prefactor": 17.7}, {"step": "N2H4* → NH2NH* + H*", "values": "as above"}], "CH3*": [{"step": "CH3* → CH3(g)", "values": "as above"}, {"step": "CH3* → CH2* + H*", "rev-vdW-DF2": [1.52, 2.06, -9.0, -5.3, -2.8], "r²SCAN+rVV10": [1.59, 2.33, -11.9, -7.7, -4.8], "optB88-vdW": [1.57, 2.18, -10.3, -6.4, -3.7], "RPBE": [1.81, 2.42, -12.8, -8.5, -5.5], "bonds_at_the_saddle": "C–H 1.82 Å", "log10_prefactor": 12.7}], "(Cp)*": [{"step": "(Cp)* → cyclo[CCHCHCHCH]* + H*", "rev-vdW-DF2": [1.65, 2.11, -9.1, -5.4, -2.8], "r²SCAN+rVV10": [1.47, 2.15, -9.5, -5.7, -3.1], "optB88-vdW": [1.56, 2.19, -9.9, -6.1, -3.4], "RPBE": [1.68, 2.21, -10.1, -6.2, -3.5], "bonds_at_the_saddle": "C–H 1.62 Å", "log10_prefactor": 13.2}, {"step": "(Cp)* → CHCHCHCHCH*", "rev-vdW-DF2": [2.23, 2.43, -12.8, -8.4, -5.3], "r²SCAN+rVV10": [2.11, 2.42, -12.7, -8.3, -5.3], "optB88-vdW": [2.08, 2.4, -12.5, -8.2, -5.1], "RPBE": [2.05, 2.6, -14.6, -9.9, -6.6], "bonds_at_the_saddle": "C–C 2.18 Å", "log10_prefactor": 13.0}]}, "the_precursor_alone": {"about": "One dose and purge of the precursor on the clean face at 400 °C, in rev-vdW-DF2's simulation.", "gases_given_off_less_taken_up_per_nm2": {"CH3(g)": 3.6, "Ti(CH3)2Cp2(g)": -2.4, "CH4(g)": 1.0, "CpH(g)": 0.46, "H2(g)": 0.3}, "left_on_each_nm2": {"Ti(cyclo[CCHCHCHCH])(Cp)*": 2.0, "Ti(CH3)(Cp)*": 0.18, "Ti*": 0.11}, "one_of_its_routes": "Ti(CH3)2Cp2(g) → Ti(cyclo[CCHCHCHCH])(Cp)* + CH3(g) + CH4(g)", "steps": [{"step": "Ti(CH3)2Cp2(g) → Ti(CH3)2Cp2*", "values": "as above"}, {"step": "Ti(CH3)2Cp2* → Ti(CH3)Cp2* + CH3*", "values": "as above"}, {"step": "Ti(CH3)Cp2* → Ti(CH3)(Cp)* + (Cp)*", "values": "as above"}, {"step": "Ti(CH3)(Cp)* → Ti(Cp)* + CH3*", "values": "as above"}, {"step": "Ti(Cp)* + (Cp)* → TiCp2*", "values": "as above"}, {"step": "TiCp2* → Ti(cyclo[CCHCHCHCH])(Cp)* + H*", "values": "as above"}, {"step": "CH3* + H* → CH4*", "rev-vdW-DF2": [-1.06, 0.39, 7.6, 8.4, 8.9], "r²SCAN+rVV10": [-0.81, 0.62, 5.1, 6.4, 7.2], "optB88-vdW": [-0.94, 0.56, 5.8, 6.9, 7.7], "RPBE": [-1.11, 0.54, 6.0, 7.1, 7.8], "bonds_at_the_saddle": "C–H 1.61 Å", "log10_prefactor": 11.8}, {"step": "CH3* → CH3(g)", "values": "as above"}, {"step": "CH4* → CH4(g)", "rev-vdW-DF2": [0.17, 0.17, 11.9, 12.0, 12.1], "r²SCAN+rVV10": [0.23, 0.23, 11.3, 11.5, 11.7], "optB88-vdW": [0.22, 0.22, 11.4, 11.6, 11.7], "RPBE": [-0.11, 0.0, 13.0, 13.1, 13.1], "log10_prefactor": 13.5}]}, "by_thermodynamics": {"about": "Each reactant's most favourable overall reaction by itself or with the film, whatever its rate, among the calculated solids and this network's gases, by rev-vdW-DF2's free energy at 300 °C.", "Ti(CH3)2Cp2": {"reaction": "Ti(CH3)2Cp2(g) → TiC(s) + 7 C(s) + 4 CH4(g)", "electronic energy, and free energy at 200, 300 and 400 °C with each gas at 1 bar, in eV": {"rev-vdW-DF2": [-5.44, -7.22, -7.55, -7.87], "r²SCAN+rVV10": [-5.5, -7.28, -7.62, -7.93], "optB88-vdW": [-5.45, -7.22, -7.56, -7.87], "RPBE": [-4.68, -6.46, -6.79, -7.11]}, "agreement": "The functionals agree on the sign at 300 °C, where they differ by up to 0.83 eV, or 11% of its mean size."}, "N2H4": {"reaction": "N2H4(g) → 2 H2(g) + N2(g)", "electronic energy, and free energy at 200, 300 and 400 °C with each gas at 1 bar, in eV": {"rev-vdW-DF2": [-0.21, -1.88, -2.13, -2.38], "r²SCAN+rVV10": [-0.06, -1.73, -1.98, -2.23], "optB88-vdW": [-0.34, -2.0, -2.25, -2.51], "RPBE": [-0.4, -2.07, -2.32, -2.57]}, "agreement": "The functionals agree on the sign at 300 °C, where they differ by up to 0.34 eV, or 16% of its mean size."}}, "decomposition_in_the_gas": {"method": "Single points in Gaussian bases in our DFT code, on PBE0-D3(BJ) structures, for the single steps that a search with the learned potential OrbMol-v2 found likeliest. Saddles have transition-state theory's rates, and bonds that break without one a ceiling, from rejoining at every collision. The rates are for 10 Pa of the vapour in 100 Pa of N2, and are forward ones alone, so less is lost where the products rejoin. Surfaces, chains and routes of several steps aren't counted, and can be far faster. Against 5 measured rates of silanes' and aluminium alkyls' eliminations at high pressure, the rates were off by a mean factor of 18.1 in ωB97M-V, 19.8 in PBE0-D3(BJ) and 86.0 in r²SCAN-D4. As free-energy barriers, in ωB97M-V, 8 differences between them of over 0.2 eV (0.68 on average) were 29% off, and 100% had the right sign. So ωB97M-V missed our pass mark (tenfold, with differences under 50% off and 85% right in sign). No transition metal's rate was checked, nor the slowing at low pressure. These rates aren't in the simulation.", "Ti(CH3)2Cp2": {"fastest_at_400_°C": "Ti(CH3)2Cp2 → Ti(CH3)Cp2 + CH3", "log10 of a ceiling on the calculated channels' forward rate per second at 200, 300 and 400 °C": {"ωB97M-V": [1.0, 4.1, 6.0], "PBE0-D3(BJ)": [1.0, 4.1, 6.0], "r²SCAN-D4": [0.5, 3.6, 5.8], "ωB97M(2)": [-0.6, 2.1, 4.5], "CCSD(T)": [-0.4, 2.2, 4.4]}}, "N2H4": {"fastest_at_400_°C": "N2H4 → 2 NH2", "doubts": ["The total lacks N2H4 → NHNH + H2, which has no rate but may be faster."], "log10 of a ceiling on the calculated channels' forward rate per second at 200, 300 and 400 °C": {"ωB97M-V": [-16.7, -11.6, -8.0], "PBE0-D3(BJ)": [-16.1, -11.1, -7.6], "r²SCAN-D4": [-13.5, -9.0, -5.9], "ωB97M(2)": [-16.8, -11.7, -8.1], "CCSD(T)": [-15.6, -10.7, -7.3]}}}}, "simulated_growth": {"about": "Simulated every 25 °C. Growth is the metal's atoms a nm² in the last cycle, and counts from 0.15. It's unlimited, as in chemical vapour deposition, if it's over 30 or if a dose of the precursor by itself still deposits over a quarter as much after 200 to 1,900 s of it, on the shared steps, which lack any traps or routes that this cycle's add. That deposit may then still be changing, by tenfold or more. What one reactant deposits otherwise is named at about that share, and etching is a net loss of the metal. Such rates assume an endless supply of gas. Self-limited growth needn't be saturated, since the cycle may clear the residues that stop a reactant by itself. A window is where growth is self-limited, the metal's share of the deposit is within 9 at.% of the film's, the precursor doesn't go on depositing with its residues, and no foreign solid is named. One is named only if it's favoured at the end of every dose (in unlimited growth, of the precursor's), among the elements and the incomplete set of compounds, nearly all binary, that were calculated. The face also has to hold over one atom a nm² of each of its foreign elements, even if only in whole ligands, so a solid may be favoured within a window too. Of several, the one that gains most for each of its atoms is named, though another may be more stable. Where the cycles swing, and no solid passes that test in all of them, one that passes it in over half of them is named. All four functionals put every checked deposition from a halide, a carbonyl or RuO4 too far uphill, by about half of its enthalpy's mean size, so a lack of growth, or etching, may be false even where they agree.", "doubt": "On a nitride the model has only some of the states through which a real cycle may run, and the metal has to lose its halogens and organic ligands before it joins the film. That can decide the outcome, so a lack of growth may be false. The precursor's carbon has no sink in the model's main runs, so any that stays shuts the face, and limits the growth by assumption. A lack of deposition by the precursor alone, or a window's upper end, is therefore no sign that it's stable. In the other limit, if its carbon can also become graphite with no barrier, which may be too easy, the precursor alone still stops up to 650 °C in rev-vdW-DF2. Other residues, or fragments that don't reach bare C, can still shut the face, so that is no sign of stability either.", "rev-vdW-DF2": {"outcomes": {"50 to 200 °C": "no growth of TiN", "225 °C": "no growth of TiN, with solid C favoured", "250 to 300 °C": "no growth of TiN", "325 to 650 °C": "self-limited growth"}, "°C": [100, 150, 200, 250, 300, 350, 400], "Ti in a cycle": [0, 0, 0, 0.0053, 0.11, 0.94, 2.3], "N in a cycle": [0, 0, 0, 0.0053, 0.11, 0.94, 2.3], "Ti from the precursor alone, with no sink for its carbon": [0, 0, 0, 0, 0, 0, 0], "Ti from the precursor alone, if its residues can form solids, and its carbon graphite, with no barrier": [0, 0, 0, 0, 0, 0, 0], "C left in broken ligands by its first dose": [0, 0, 0.0093, 0.16, 1.5, 6.6, 10], "at_300_°C_where_the_cycles_give_no_growth": {"left_on_each_nm2": {"(Cp)*": 2.7}, "most_limiting_step": "(Cp)* + H* → CpH*, in the dose and purge of N2H4. Its barrier on the bare face is 0.88 eV. Made ten times faster both ways, it raises the growth a few cycles later from 0.11 to 0.5, the most of 32 tried that pile up no residue. Over the last 20 of 200 more cycles the mean growth is 0.5 with that haste, and 0.11 without."}}, "r²SCAN+rVV10": {"outcomes": {"50 to 125 °C": "no growth of TiN", "150 to 250 °C": "no growth of TiN, with solid C favoured", "275 to 375 °C": "no growth of TiN", "400 to 650 °C": "self-limited growth"}, "°C": [100, 150, 200, 250, 300, 350, 400], "Ti in a cycle": [0, 0, 0, 0, 0.005, 0.05, 0.36], "N in a cycle": [0, 0, 0, 0, 0.005, 0.05, 0.36], "Ti from the precursor alone, with no sink for its carbon": [0, 0, 0, 0, 0, 0, 0], "Ti from the precursor alone, if its residues can form solids, and its carbon graphite, with no barrier": [0, 0, 0, 0, 0, 0, 0], "still_changing_in_the_last_cycle": "275 °C", "C left in broken ligands by its first dose": [0, 0, 0.036, 0.71, 5.5, 12, 12], "at_375_°C_where_the_cycles_give_no_growth": {"left_on_each_nm2": {"(Cp)*": 2.6, "NH*": 0.095}, "most_limiting_step": "(Cp)* + H* → CpH*, in the dose and purge of N2H4. Its barrier on the bare face is 1.11 eV. Made ten times faster both ways, it raises the growth a few cycles later from 0.14 to 1, the most of 35 tried that pile up no residue. Over the last 20 of 200 more cycles the mean growth is 1 with that haste, and 0.14 without."}}, "optB88-vdW": {"outcomes": {"50 to 175 °C": "no growth of TiN", "200 °C": "no growth of TiN, with solid C favoured", "225 to 325 °C": "no growth of TiN", "350 to 650 °C": "self-limited growth"}, "°C": [100, 150, 200, 250, 300, 350, 400], "Ti in a cycle": [0, 0, 0, 0, 0.0091, 0.37, 1.5], "N in a cycle": [0, 0, 0, 0, 0.0091, 0.37, 1.5], "Ti from the precursor alone, with no sink for its carbon": [0, 0, 0, 0, 0, 0, 0], "Ti from the precursor alone, if its residues can form solids, and its carbon graphite, with no barrier": [0, 0, 0, 0, 0, 0, 0], "C left in broken ligands by its first dose": [0, 0, 0.0065, 0.11, 1.1, 6.2, 11], "at_325_°C_where_the_cycles_give_no_growth": {"left_on_each_nm2": {"(Cp)*": 2.7, "NH*": 0.17}, "most_limiting_step": "NH* + N* → NHN*, in the dose and purge of N2H4. Its barrier on the bare face is 1.36 eV. Made ten times faster both ways, it raises the growth a few cycles later from 0.036 to 0.74, the most of 33 tried that pile up no residue. Over the last 20 of 200 more cycles the mean growth is 0.74 with that haste, and 0.036 without."}}, "RPBE": {"outcomes": {"50 to 650 °C": "no growth of TiN"}, "°C": [100, 150, 200, 250, 300, 350, 400], "Ti in a cycle": [0, 0, 0, 0, 0, 0, 0], "N in a cycle": [0, 0, 0, 0, 0, 0, 0], "Ti from the precursor alone, with no sink for its carbon": [0, 0, 0, 0, 0, 0, 0], "Ti from the precursor alone, if its residues can form solids, and its carbon graphite, with no barrier": [0, 0, 0, 0, 0, 0, 0], "C left in broken ligands by its first dose": [0, 0, 0, 0, 0, 0, 0], "at_400_°C_where_the_cycles_give_no_growth": {"left_on_each_nm2": {"NH*": 0.14}, "most_limiting_step": "Ti(CH3)2Cp2* → Ti(CH3)Cp2* + CH3*, in the dose and purge of Ti(CH3)2Cp2. Its barrier on the bare face is 0.65 eV. Made ten times faster both ways, it raises the growth a few cycles later from 2.9e-06 to 2.3e-05, the most of 32 tried that pile up no residue. Over the last 20 of 200 more cycles the mean growth is 2.9e-05 with that haste, and 2.9e-06 without."}}, "rev-vdW-DF2, if every adsorbate crowds every other": {"50 to 250 °C": "no growth of TiN", "275 °C": "no growth of TiN, with solid C favoured", "300 °C": "self-limited growth, with solid C favoured", "325 to 650 °C": "self-limited growth"}}, "one_simulated_cycle": {"about": "Cycle 4 of rev-vdW-DF2's simulation at 375 °C, on each nm². Only the largest amounts are given.", "doses": [{"dose": "Ti(CH3)2Cp2", "gases_given_off_less_taken_up": {"CH3(g)": 2.8, "Ti(CH3)2Cp2(g)": -1.9, "CH4(g)": 0.87, "CpH(g)": 0.77, "H2(g)": 0.11}, "left_after_its_purge": {"Ti(cyclo[CCHCHCHCH])(Cp)*": 1.9, "(Cp)*": 0.34}, "change_in_solids": {}}, {"dose": "N2H4", "gases_given_off_less_taken_up": {"NH3(g)": 6000000, "N2H4(g)": -4500000, "N2(g)": 1500000, "NHNH(g)": 7100, "CpH(g)": 2.9, "H2(g)": 0.042}, "left_after_its_purge": {"(Cp)*": 1.1}, "change_in_solids": {"TiN(s)": 1.9}}]}, "simulated_window_up_to_400_°C": {"rev-vdW-DF2": "325 to 400 °C", "r²SCAN+rVV10": "400 °C", "optB88-vdW": "350 to 400 °C", "RPBE": "none", "agreement": "The functionals disagree on whether there is one.", "rev-vdW-DF2, if every adsorbate crowds every other": "325 to 400 °C", "what the precursor's own deposition leaves of each window if its carbon can also become graphite with no barrier": {"rev-vdW-DF2": "325 to 400 °C", "r²SCAN+rVV10": "400 °C", "optB88-vdW": "350 to 400 °C"}, "caveat": "Within rev-vdW-DF2's window, a long dose of the precursor by itself favours solid TiC. It might go on decomposing on that solid, which the model can't show, so a real window may end far lower.", "solids_within_a_cycle": "At 375 °C rev-vdW-DF2 favours solid C after Ti(CH3)2Cp2, by 0.88 eV an atom. The model keeps such atoms on top, for another dose to remove, so a real film may be less pure, or that solid."}}